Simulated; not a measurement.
{"formula": "SrMgF4", "space_group": "Cmc2_1", "property": "point defect", "of": {"defect": "interstitial H"}, "method": {"name": "r²SCAN supercell at one k-point, searched from several starting structures in PBEsol, relaxed in VASP, given its energies by single points in our DFT code, corrected for its size, and set against HSE06's band edges", "program": "VASP 6.6.1 for the supercells' structures, with our DFT code for their energies, our DFT code for the band edges and the permittivity, and pydefect 0.10.1 for the correction", "known_error": "Hydrogen's levels were 0.07 eV from measured ones on average in eight semiconductors, though in wide gaps it came out deep where a shallow state is also seen; formation energies were 0.5 eV off for Schottky and Frenkel pairs, nearly all in halides, and a like calculation of neutral oxygen vacancies was 0.8 eV off. All those tests but the oxygen vacancies' had VASP's energies for the supercells, and not our DFT code's. The cells weren't relaxed again in our DFT code, which would usually change the energies only slightly."}, "notes": ["Charges from +1 to −1 were calculated, in a supercell of 72 atoms whose images lie 10.9 Å apart. There, at one mean-value k-point, away from Γ, VASP relaxed eleven defect structures with PBEsol, and then, with r²SCAN, the best at each charge that the defect held. A relaxation stops, often at its first step in the second functional, once it is predicted to gain under 4 meV more in the first or 8 meV in the second, and that gain is counted. One that runs out of steps may have up to 50 meV left. The size correction (after Kumagai and Oba) uses a static permittivity of 6.8 to 16.4 by axis.", "Only its likeliest places were calculated, so a lower one may have been missed. Only the nearest neighbours are listed, so longer bonds may be left out. HSE06 often makes so wide a gap too narrow, by a few tenths of an eV or, in the widest, by over 2 eV, so levels may lie further from one edge or both than is given, and one just inside the true gap may be missed. The edges' error also passes into the formation energies of charged states, and of those with a shallow or localised carrier.", "The remaining notes are on the crystal's structure and ground state.", "The gap of a halide in r²SCAN is typically 25 to 35% too narrow, by our tests."], "caution": "Some of these results are doubtful; see the notes after them.", "structure": {"cell": {"a": 3.942, "b": 14.403, "c": 5.61}, "sites": [["Sr", "4a", 0, 0.1578, 0], ["Mg", "4a", 0, 0.4156, 0.0532], ["F", "4a", 0, 0.0844, 0.5743], ["F", "4a", 0, 0.2984, 0.2457], ["F", "4a", 0, 0.3384, 0.7684], ["F", "4a", 0, 0.4659, 0.3888]], "relaxed_in": "r²SCAN", "starting_structure": "a measured one from the Crystallography Open Database"}, "values": {"host_band_gap_eV": 9.12, "stable_charges": [1, -1], "transition_levels": [{"charges": "+1/-1", "above_valence_band_eV": 6.31, "below_conduction_band_eV": 2.82}], "formation_energy_with_fermi_level_at_valence_band_top_eV": {"+1": -3.55, "0": 3.27, "-1": 9.06}, "formation_energy_with_fermi_level_in_mid_gap_eV": 1.01, "growth_for_these_energies": {"favours_the_defect": "most", "chemical_potentials_from_elements_at_0_K_eV": {"H": -0.71}, "in_equilibrium_with": ["H₂ gas at 1000 K and 1 bar"]}}, "ground_state": {"method": "r²SCAN", "program": "our DFT code", "energy_above_hull_meV_per_atom": 18, "magnetic_order": "none"}, "notes_on_the_results": {"notes": ["Aligned by the mean electrostatic potential, HSE06's valence-band top lies 1.08 eV below r²SCAN's, and its conduction-band bottom 0.30 eV above r²SCAN's, whose gap is 7.75 eV with the supercell's settings. Unless it is said below, a deep level stays put while those edges move, so its depth changes by that edge's shift.", "The formation energies and levels are from single points in our DFT code with r²SCAN, at the same k-point, on the structures that VASP relaxed: the perfect cell's and the defect's at charges of +1, 0 and −1. The elements' energies are our DFT code's too, as the chemical potentials are. The structures, the spins and the orbitals that decide which states count are VASP's. So are r²SCAN's own gap and band edges above.", "The level (+1/−1) takes more than one electron at once (negative U), and there the charge 0 lies 0.52 eV higher.", "At a charge of +1, it has 2 F at 1.11 to 1.16 Å. At a charge of −1, it has 2 Mg at 2.04 to 2.53 Å, 2 F at 2.34 Å and 2 Sr at 2.35 to 2.86 Å.", "H₂ is taken as no richer than at 1000 K and 1 bar, and all else is at 0 K. Steam and hydrogen's other gaseous compounds are counted only as solids at 0 K, so in a crystal that hydrogen reduces easily the true formation energy is higher. With the Fermi level less than 3.55 eV above the valence-band top, or less than 0.06 eV below the conduction-band bottom, its energy is below zero, so it would form until it had pushed the Fermi level back.", "Another form of this crystal is 2 meV per atom lower, so this one may be unstable to a distortion that this supercell can't hold."]}, "run_times": {"this_property": ["Our DFT code, r²SCAN single point, 5 runs: from 10 s (12 atoms, 60 k-points) to 92 s (73 atoms, 1 k-point, spin-polarised) on 4 vCPUs, summing to 4.1 min.", "Our DFT code, HSE06 single point with band energies (12 atoms, 36 k-points, bands at 3 k-points): 34 s on 16 vCPUs (AMD EPYC).", "Our DFT code, r²SCAN single point with band energies (12 atoms, 144 k-points, bands at 4 k-points): 12 s on 4 vCPUs (AMD EPYC).", "Our DFT code, r²SCAN DFPT Γ-point phonons, permittivity and Born charges with their ground state (12 atoms, 60 k-points, further k-points of its own for the field's response): 22 s on 16 vCPUs (AMD EPYC).", "pydefect, finite-size charge corrections, 12 runs: 2 to 3 s each on 4 vCPUs, summing to 28 s.", "Its runs, timed or not, include those on the perfect crystal, and any on an element, but not those behind its hull of competing phases."]}}